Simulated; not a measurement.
{"series": "Ru(chd)* (chd is 1,3-cyclohexadiene, C6H8), on the clean faces of conductors", "what_changes": "the face", "about": "These values are gathered from the members' own records, and the series may have further members that aren't given here. A pair of members is compared in the methods that have both. The methods disagree on it if two put it in opposite orders, each by more than any stated margin, and it's otherwise too close to tell if one is within that margin. Signs are counted likewise. A percentage is null where the mean size is within the margin. Agreement between methods doesn't show that they're right.", "quantities": [{"quantity": "the energy of Ru(solid) + 6 CH4(g) → Ru(chd)* + 8 H2(g), in eV", "methods_and_checks": ["Plane-wave PAW DFT. rev-vdW-DF2 made the structures and vibrations, from starts that learned potentials proposed, and r²SCAN+rVV10, optB88-vdW and RPBE are single points on those structures. optB88-vdW is close kin to rev-vdW-DF2, so their agreement shows little, and RPBE has no dispersion, so it binds large fragments too weakly. A star marks what is adsorbed. Each fragment is alone in its cell on a clean face, where a film that grows is crowded and rough. Energies are electronic, with no zero-point energy unless they say so. Against 9 binding energies of H, O and small molecules on Ru, Rh and Ir, derived from measurements, the mean absolute error was 0.33 eV (29% of the mean size) in rev-vdW-DF2, 0.49 (43%) in r²SCAN+rVV10, 0.33 (29%) in optB88-vdW and 0.29 (25%) in RPBE. In rev-vdW-DF2, all of them were too strong. RPBE's error is mostly that of NH₃ and two alkanes, which it binds too weakly or not at all. In rev-vdW-DF2, 7 differences between them of over 0.2 eV (0.61 on average) were 25% off, and 100% had the right sign. So rev-vdW-DF2 missed our pass mark (0.2 eV and 25%, with differences under 50% off and 85% right in sign). Trends between faces are barely tested. No measured case had a halogen, a precursor or a large ligand, or was on Mo or a compound. In all 26 whole reactions that were checked against tabulated enthalpies (of metal halides, carbonyls and RuO₄), all four methods put the way from the gaseous precursor to the film too far uphill, by a mean 1.6 to 1.9 eV a molecule (47% to 57% of the mean size). Their spread doesn't show this error, and how it's shared among the steps is unknown."], "members": [{"member": "CsCl-type RuSi(110)", "rev-vdW-DF2": 5.84, "r²SCAN+rVV10": 6.43, "optB88-vdW": 5.77, "RPBE": 7.37}, {"member": "Ru(0001)", "rev-vdW-DF2": 5.57, "r²SCAN+rVV10": 6.12, "optB88-vdW": 5.49, "RPBE": 7.22}, {"member": "Ru(10-11)", "note": "It has a ring that lies on the slab, and holds its Ru by only one carbon, so it's well on the way to splitting.", "rev-vdW-DF2": 4.82, "r²SCAN+rVV10": 5.3, "optB88-vdW": 4.79, "RPBE": 6.9}, {"member": "Ru(10-15)", "rev-vdW-DF2": 3.9, "r²SCAN+rVV10": 4.31, "optB88-vdW": 3.97, "RPBE": 6.06}, {"member": "RuAl(100)", "rev-vdW-DF2": 5.42, "r²SCAN+rVV10": 6.26, "optB88-vdW": 5.32, "RPBE": 6.79}, {"member": "RuAl(110)", "rev-vdW-DF2": 5.71, "r²SCAN+rVV10": 6.36, "optB88-vdW": 5.64, "RPBE": 7.3}], "agreement": {"margin": 0.05, "all methods but RPBE": {"on_each_member's_sign": {"agree": 6, "disagree": 0}, "on_each_pair's_order": {"agree": 14, "disagree": 1}}, "all methods": {"on_each_member's_sign": {"agree": 6, "disagree": 0}, "on_each_pair's_order": {"agree": 13, "disagree": 2}}, "r²SCAN+rVV10 against rev-vdW-DF2": {"on_each_member's_sign": {"agree": 6, "disagree": 0}, "on_each_pair's_order": {"agree": 14, "disagree": 1}, "mean_difference": 0.587, "mean_absolute_difference_as_percent_of_the_mean_size": 11.3, "mean_absolute_difference_in_changes_between_members_as_percent_of_their_mean_size": 21.6}, "optB88-vdW against rev-vdW-DF2": {"on_each_member's_sign": {"agree": 6, "disagree": 0}, "on_each_pair's_order": {"agree": 15, "disagree": 0}, "mean_difference": -0.0467, "mean_absolute_difference_as_percent_of_the_mean_size": 1.3, "mean_absolute_difference_in_changes_between_members_as_percent_of_their_mean_size": 8.0}, "RPBE against rev-vdW-DF2": {"on_each_member's_sign": {"agree": 6, "disagree": 0}, "on_each_pair's_order": {"agree": 14, "disagree": 1}, "mean_difference": 1.73, "mean_absolute_difference_as_percent_of_the_mean_size": 33.2, "mean_absolute_difference_in_changes_between_members_as_percent_of_their_mean_size": 45.2}}}]}